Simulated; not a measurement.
{"series": "Selective deposition: Ru(tmm)(CO)₃ [tricarbonyl(trimethylenemethane)ruthenium], after SiMe₃(NMe₂) [(dimethylamino)trimethylsilane], on two surfaces. The first is bare Ru(0001), and the second is each member in turn", "what_changes": "the second surface", "about": "These values are gathered from the members' own records, and the series may have further members that aren't given here. A pair of members is compared in the methods that have both. The methods disagree on it if two put it in opposite orders, each by more than any stated margin, and it's otherwise too close to tell if one is within that margin. Signs are counted likewise. A percentage is null where the mean size is within the margin. Agreement between methods doesn't show that they're right.", "quantities": [{"quantity": "the inhibitor's binding energy on the first clean surface less that on the second, in eV, which is negative where the first binds it more strongly", "methods_and_checks": ["Plane-wave PAW DFT, on periodic slabs. Learned potentials quenched any glass and proposed the poses and paths, and r²SCAN+rVV10 refined the lowest, so it gives the structures, bond lengths and charges. The other functionals' energies are single points on those structures, with hybrids only where the slab has a gap. A lower pose or path may exist, and only a few sorts of first reaction were searched. This method's transition states missed our check against measurements: r²SCAN+rVV10 put 18 of 19, mostly of small molecules on silicon and metals, lower against the gas than experiments do, and was off by 0.38 eV on average (76% of their mean size, or 3.7 decades in a rate at 250 °C), and rev-vdW-DF2 by 0.30 eV (59%). A second check judged r²SCAN+rVV10's mean errors by pass marks that we fixed beforehand. Its measurements are mostly of small molecules, and its desorptions mostly of weakly bound ones, near 200 K. The 55 free-energy barriers to desorption from metals were 22% off, mostly too high, which passes, but is no better than guessing one value for all (rev-vdW-DF2 was 30% off, mostly too low, and misses). Without Au and Ag r²SCAN+rVV10's error is 32%, which would miss. The 31 on bare oxides and graphite were 18% off, which passes (rev-vdW-DF2 was 29% off, and misses). The 20 prefactors of desorption were 1.5 decades off, mostly too high, which only just passes, but is no better than guessing one value for all. The 16 free-energy barriers to a first reaction on metals were 26% off, mostly too low, which misses (rev-vdW-DF2 was 26% off, mostly too low, and misses). The 14 free-energy barriers to a layer's decomposition on metals were 51% off, mostly too high, which misses, and is no better than guessing one value for all (rev-vdW-DF2 was 50% off, and misses). The worst was four times too high, in a perfect layer that left its fragments no free site, and 3 more layers gave no value. The 10 chances that a precursor reacts at a collision were 4.2 decades off, too high in 8, which misses, and is no better than guessing one value for all (rev-vdW-DF2 was 4.0 decades off, too high in 8, and misses). About half of those references are our estimates from the dose that saturates a face, whereas the calculation is for its best site. The 12 chances that H₂ or CH₄ reacts at a collision with a metal were 1.6 decades off, too high in 12, which passes (rev-vdW-DF2 was 1.0 decades off, too high in 10, and passes). The 43 full layers' densities were 27% off, which misses. On metals the outcome was right for 42 of 43 molecules that react on heating, and 18 of 27 that leave whole, which misses. Another 5 of its slowest cases hadn't ended. No rate was checked for a precursor of Mo, Ru or Hf, on a native oxide, or for any precursor on a layer. These are calculated steps on ideal slabs, and no forecast of whether or where a film grows, even where the methods agree. A rule that we built on such steps called 22 of 50 published cases of selective deposition rightly (44%), where always saying “no selectivity” gets 25."], "members": [{"member": "4H-SiC(0001), with one H on each top Si atom", "r²SCAN+rVV10": -1.05, "rev-vdW-DF2": -0.69, "optB88-vdW": -0.57}, {"member": "4H-SiC(0001), with one OH on each top Si atom", "r²SCAN+rVV10": -0.82, "rev-vdW-DF2": -0.55, "optB88-vdW": -0.38}, {"member": "AlN(0001), with NH₂ on three in four of the top Al atoms and NH₃ on the rest", "r²SCAN+rVV10": -0.83, "rev-vdW-DF2": -0.55, "optB88-vdW": -0.39}, {"member": "GaN(0001), with OH on three in four of the top Ga atoms and H₂O on the rest", "r²SCAN+rVV10": -0.78, "rev-vdW-DF2": -0.53, "optB88-vdW": -0.37}, {"member": "aminated monoclinic HfO₂(001), with 3.8 bridging NH₂ and 3.8 bridging OH per nm²", "r²SCAN+rVV10": -0.73, "rev-vdW-DF2": -0.5, "optB88-vdW": -0.34}, {"member": "amorphous Al₂O₃ with 7.2 F per nm²", "r²SCAN+rVV10": 0.45, "rev-vdW-DF2": 0.66, "optB88-vdW": 0.88}, {"member": "amorphous Al₂O₃ with 7.2 OH per nm²", "r²SCAN+rVV10": -0.27, "rev-vdW-DF2": -0.06, "optB88-vdW": 0.12}, {"member": "amorphous HfO₂ with 6.7 F per nm²", "r²SCAN+rVV10": 0.1, "rev-vdW-DF2": 0.18, "optB88-vdW": 0.41}, {"member": "amorphous HfO₂ with 6.7 OH per nm²", "r²SCAN+rVV10": -0.28, "rev-vdW-DF2": -0.22, "optB88-vdW": 0.03}, {"member": "amorphous InGaZnO₄ with 6.9 OH per nm²", "r²SCAN+rVV10": -0.43, "rev-vdW-DF2": -0.22, "optB88-vdW": 0.01}, {"member": "amorphous SiO₂ with 4.1 F per nm²", "r²SCAN+rVV10": -0.8, "rev-vdW-DF2": -0.52, "optB88-vdW": -0.25}, {"member": "amorphous SiO₂ with 4.1 OH per nm²", "r²SCAN+rVV10": -0.37, "rev-vdW-DF2": -0.04, "optB88-vdW": 0.14}, {"member": "amorphous SiO₂ with 4.1 Si–CH₃ per nm²", "r²SCAN+rVV10": -0.84, "rev-vdW-DF2": -0.52, "optB88-vdW": -0.3}, {"member": "amorphous Si₂N₂O with 1.7 NH₂, 3.4 OH and 3.4 NH per nm²", "r²SCAN+rVV10": -0.65, "rev-vdW-DF2": -0.38, "optB88-vdW": -0.21}, {"member": "amorphous Si₃N₄ with 4.3 F and 4.3 NH per nm²", "r²SCAN+rVV10": -0.69, "rev-vdW-DF2": -0.4, "optB88-vdW": -0.24}, {"member": "amorphous Ta₂O₅ with 4.7 OH per nm²", "r²SCAN+rVV10": -0.11, "rev-vdW-DF2": -0.02, "optB88-vdW": 0.25}, {"member": "amorphous TiO₂ with 4.1 OH per nm²", "r²SCAN+rVV10": -0.23, "rev-vdW-DF2": -0.11, "optB88-vdW": 0.11}, {"member": "bare amorphous Al₂O₃", "r²SCAN+rVV10": 0.49, "rev-vdW-DF2": 0.66, "optB88-vdW": 0.81}, {"member": "bare amorphous HfO₂", "r²SCAN+rVV10": 0.35, "rev-vdW-DF2": 0.44, "optB88-vdW": 0.61}, {"member": "chlorinated monoclinic HfO₂(-111), with 2.3 terminal Cl and 6.9 bridging Cl per nm²", "r²SCAN+rVV10": -0.95, "rev-vdW-DF2": -0.64, "optB88-vdW": -0.5}, {"member": "dried amorphous SiO₂, with strained, exposed Si and 1.4 free OH per nm²", "r²SCAN+rVV10": 0.4, "rev-vdW-DF2": 0.61, "optB88-vdW": 0.79}, {"member": "hydroxylated hexagonal La₂O₃(0001), with 10.0 OH per nm²", "r²SCAN+rVV10": -0.66, "rev-vdW-DF2": -0.43, "optB88-vdW": -0.27}, {"member": "hydroxylated monoclinic HfO₂(-111), with 2.3 terminal OH and 2.3 bridging OH per nm²", "r²SCAN+rVV10": -0.2, "rev-vdW-DF2": -0.12, "optB88-vdW": 0.06}, {"member": "hydroxylated monoclinic ZrO₂(-111), with 4.5 bridging OH per nm²", "note": "Its binding on ZrO₂ has these doubts. The face has rearranged under the bound molecule, in that 1 of its Zr–O bonds parted. The binding includes that, and no barrier to it was searched for.", "r²SCAN+rVV10": -0.33, "rev-vdW-DF2": -0.19, "optB88-vdW": 0.01}, {"member": "hydroxylated rutile SnO₂(110), with 4.7 terminal OH and 4.7 bridging OH per nm²", "r²SCAN+rVV10": -0.67, "rev-vdW-DF2": -0.39, "optB88-vdW": -0.24}, {"member": "hydroxylated wurtzite ZnO(0001), with 5.6 bridging OH per nm²", "note": "Its binding on ZnO has these doubts. The face has rearranged under the bound molecule, in that 4 of its Zn–O bonds parted. The binding includes that, and no barrier to it was searched for.", "r²SCAN+rVV10": -0.45, "rev-vdW-DF2": -0.48, "optB88-vdW": -0.26}, {"member": "methylated amorphous SiO₂ (a model of SiOCH), with 2.8 Si–CH₃ and 1.4 OH per nm²", "r²SCAN+rVV10": -0.61, "rev-vdW-DF2": -0.31, "optB88-vdW": -0.17}, {"member": "α-cristobalite SiO₂(101) with 4.9 Cl per nm²", "r²SCAN+rVV10": -1.05, "rev-vdW-DF2": -0.72, "optB88-vdW": -0.58}, {"member": "α-cristobalite SiO₂(101) with 4.9 NH₂ per nm²", "r²SCAN+rVV10": -0.8, "rev-vdW-DF2": -0.5, "optB88-vdW": -0.34}, {"member": "α-cristobalite SiO₂(101) with 4.9 OCH₃ per nm²", "note": "Its binding on methoxylated cristobalite has these doubts. The search for poses also met a reacted state (SiMe₃(NMe₂) → SiC₃H₉* + C₂H₆N(CH₃)*, with what it took from the face in brackets) at about -1.6 eV in r²SCAN+rVV10, below the bound molecule and every product on the surface that is given. No path to it is given, so the molecule may be held more firmly than these values and rates suggest.", "r²SCAN+rVV10": -0.97, "rev-vdW-DF2": -0.72, "optB88-vdW": -0.52}, {"member": "α-cristobalite SiO₂(101) with 4.9 Si–H per nm²", "r²SCAN+rVV10": -1.03, "rev-vdW-DF2": -0.72, "optB88-vdW": -0.57}, {"member": "α-cristobalite SiO₂(101) with 4.9 single silanols per nm²", "r²SCAN+rVV10": -0.44, "rev-vdW-DF2": -0.14, "optB88-vdW": 0.03}, {"member": "β-Si₃N₄(0001) with 6.0 Cl and 6.0 NH per nm²", "r²SCAN+rVV10": -1.04, "rev-vdW-DF2": -0.71, "optB88-vdW": -0.59}, {"member": "β-Si₃N₄(0001) with 6.0 OH and 6.0 NH per nm²", "r²SCAN+rVV10": -0.51, "rev-vdW-DF2": -0.19, "optB88-vdW": -0.06}, {"member": "β-Si₃N₄(0001) with 6.0 Si–H and 6.0 NH per nm²", "r²SCAN+rVV10": -0.89, "rev-vdW-DF2": -0.57, "optB88-vdW": -0.44}], "agreement": {"margin": 0.05, "all methods": {"on_each_member's_sign": {"agree": 26, "disagree": 5, "too_close_to_tell": 4}, "on_each_pair's_order": {"agree": 499, "disagree": 12, "too_close_to_tell": 84}}, "rev-vdW-DF2 against r²SCAN+rVV10": {"on_each_member's_sign": {"agree": 33, "disagree": 0, "too_close_to_tell": 2}, "on_each_pair's_order": {"agree": 507, "disagree": 10, "too_close_to_tell": 78}, "mean_difference": 0.231, "mean_absolute_difference_as_percent_of_the_mean_size": 38.4, "mean_absolute_difference_in_changes_between_members_as_percent_of_their_mean_size": 21.5}, "optB88-vdW against r²SCAN+rVV10": {"on_each_member's_sign": {"agree": 26, "disagree": 5, "too_close_to_tell": 4}, "on_each_pair's_order": {"agree": 515, "disagree": 7, "too_close_to_tell": 73}, "mean_difference": 0.41, "mean_absolute_difference_as_percent_of_the_mean_size": 67.5, "mean_absolute_difference_in_changes_between_members_as_percent_of_their_mean_size": 17.4}}}]}